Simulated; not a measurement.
{"formula": "Cu4CdZnSn2S8", "space_group": "P-42m", "property": "point defect", "of": {"defect": "Sb on Sn's site", "site": ["Sn", "1d", 0.5, 0.5, 0]}, "method": {"name": "r²SCAN supercell at one k-point, searched from several starting structures in PBEsol, corrected for its size, and set against HSE06's band edges", "program": "VASP 6.6.1, with our DFT code for the band edges and the permittivity, and pydefect 0.10.1 for the correction"}, "notes": ["The remaining notes are on the crystal's structure and ground state.", "r²SCAN puts Cu's and Ag's filled d levels too high, so such a compound's gap is typically 0.6 to 1.1 eV too narrow, and can close."], "caution": "Some of these results are doubtful; see the notes after them.", "structure": {"cell": {"a": 5.488, "c": 10.894}, "sites": [["Cu", "4m", 0, 0.5, 0.256], ["Cd", "1a", 0, 0, 0], ["Zn", "1b", 0.5, 0.5, 0.5], ["Sn", "1c", 0, 0, 0.5], ["Sn", "1d", 0.5, 0.5, 0], ["S", "4n", 0.2569, 0.2569, 0.142], ["S", "4n", 0.2558, 0.2558, 0.6303]], "relaxed_in": "r²SCAN", "starting_structure": "a calculated one from the Materials Project"}, "values": {"host_band_gap_eV": 1.14, "stable_charges": [1, 0, -1], "transition_levels": [{"charges": "+1/0", "above_valence_band_eV": 0.69, "below_conduction_band_eV": 0.44}, {"charges": "0/-1", "above_valence_band_eV": 1.06, "below_conduction_band_eV": 0.08}], "formation_energy_with_fermi_level_at_valence_band_top_eV": {"+1": 0.27, "0": 0.97, "-1": 2.03}, "formation_energy_with_fermi_level_in_mid_gap_eV": 0.84, "growth_for_these_energies": {"favours_the_defect": "most", "chemical_potentials_from_elements_at_0_K_eV": {"Sb": 0.0, "Sn": -0.43}, "in_equilibrium_with": ["the phases into which the crystal would decompose, in its place", "elemental Sb", "solid CdS from the Materials Project", "solid SnS from the Materials Project", "solid Cu₃SnS₄ from Alexandria", "solid Cu₂CdSn₃S₈ from the Materials Project"]}, "unpaired_electrons": {"+1": 0, "0": 1, "-1": 0}, "capture_of_a_carrier": {"charge_before": 0, "captures": "hole", "zero_phonon_line_eV": 0.69, "relaxation_energy_eV": 0.16, "mean_phonon_energy_meV": 28, "huang_rhys_factor": 5.5, "classical_barrier_to_nonradiative_capture_eV": 0.46, "emission_peak_if_radiative_eV": 0.54, "emission_width_at_300_K_eV": 0.22}}, "ground_state": {"method": "r²SCAN", "program": "our DFT code", "energy_above_hull_meV_per_atom": 10, "magnetic_order": "none"}, "notes_on_the_results": {"notes": ["Charges from +1 to −1 were calculated, in a supercell of 64 atoms whose images lie 11.0 Å apart. There, at one mean-value k-point, away from Γ, VASP relaxed eleven defect structures with PBEsol, and then, with r²SCAN, the best at each charge that the defect held. A relaxation stops, often at its first step in the second functional, once it is predicted to gain under 4 meV more in the first or 8 meV in the second, and that gain is counted. One that runs out of steps may have up to 50 meV left. The size correction (after Kumagai and Oba) uses a static permittivity of 11.0 to 11.5 by axis, from our DFT code's perturbation theory with r²SCAN. That functional gives this crystal a direct gap of only 0.31 eV, so the permittivity is a rough one, from a coarse k-mesh that avoids the points of high symmetry. Of two sites it is on the one that is lowest at a charge of +1, by 0.05 eV in PBEsol. Its other charges were started only there, and on another site its levels may differ.", "Aligned by the mean electrostatic potential, HSE06's valence-band top lies 0.68 eV below r²SCAN's, and its conduction-band bottom 0.12 eV above r²SCAN's, whose gap is 0.33 eV with the supercell's settings. These values leave out spin–orbit coupling, which narrows the ground state's gap by 0.02 eV. Unless it is said below, a deep level stays put while those edges move, so its depth changes by that edge's shift.", "At a charge of +1, it has 4 S at 2.46 Å, where Sn had 4 S at 2.44 Å. At a charge of 0, with one unpaired electron and 65% of the atoms' spin on four S and one Sb, it has 4 S at 2.52 to 2.54 Å, where Sn had 4 S at 2.44 Å. At a charge of −1, it has 4 S at 2.57 to 2.67 Å, where Sn had 4 S at 2.44 Å, and lies 0.3 Å off the site.", "These energies put the crystal 10 meV per atom above its competing phases of other formulas, which is within the functional's error, so it is taken as level with them, which narrows the chemical potentials' range or fixes them.", "At a charge of 0 the defect can capture a hole from the valence-band top, which frees 0.69 eV. The atoms then move, by 1.9 amu^½ Å in mass-weighted distance, and give 0.16 eV to phonons, so the emission peaks at 0.54 eV. Of that relaxation, 0.03 eV is the correction for the cell's size, mostly for the ions' polarisation beyond it. The motion and its forces are only those within the cell. By the forces that set off that motion, the phonons' mean energy is 28 meV, and so the Huang–Rhys factor is 5.5. That makes the band 0.16 eV wide at half its height in the cold, and 0.22 eV at 300 K. The two states' parabolas cross 0.46 eV up, which is the classical barrier to capture without light. Any error in HSE06's gap passes into these energies. Stiff modes rule the phonons' mean energy, so the Huang–Rhys factor is a lower bound. In our tests in GaN, this method's emission peaks were 0.15 to 0.9 eV too low.", "Not every starting structure settled in the search for a distortion that traps an electron at a charge of +1, so a lower state at a charge of 0 may have been missed.", "These further numbers aren't settled. At a charge of 0 the search for a trapped electron found one that is bound by 0.46 eV, but its level reached the gap's other edge, where this method can't follow it. The distortion that traps the electron costs 0.16 eV, so that its light would peak at 0.52 eV.", "The level (0/−1) lies inside r²SCAN's own conduction band, and would leave the gap if it moved with that edge to HSE06's. The level (0/−1) lies so near the conduction-band bottom that the charge −1 may not be stable. Only the nearest neighbours are listed, so longer bonds may be left out."], "on_the_method": {"known_error": "Twenty donors' levels were 0.15 eV from measured ones on average, but the seven deeper than 0.1 eV were 0.4 off and the worst 1.4; formation energies were 0.5 eV off for Schottky and Frenkel pairs, nearly all in halides, and a like calculation of neutral oxygen vacancies was 0.8 eV off."}}, "run_times": {"this_property": ["Our DFT code, r²SCAN single point (16 atoms, 36 k-points): 11 s on 4 vCPUs (Intel Xeon).", "Our DFT code, HSE06 single point with band energies (16 atoms, 75 k-points, bands at 4 k-points): 4.2 min on 16 vCPUs (Intel Xeon).", "Our DFT code, r²SCAN single point with band energies (16 atoms, 64 k-points, bands at 4 k-points): 12 s on 4 vCPUs (Intel Xeon).", "Our DFT code, r²SCAN DFPT permittivity and Born charges with their ground state (16 atoms, 32 k-points): 3.0 min on 16 vCPUs (Intel Xeon).", "Our DFT code, r²SCAN DFPT Γ-point phonons with their ground state (16 atoms, 32 k-points): 17 min on 16 vCPUs (Intel Xeon).", "pydefect, finite-size charge corrections, 15 runs: 2 to 4 s each on 4 vCPUs (AMD EPYC), summing to 45 s.", "Its runs, timed or not, include those on the perfect crystal, and any on an element, but not those behind its hull of competing phases."]}}